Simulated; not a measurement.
{"formula": "Ra2CuMn(P2O7)2", "space_group": "P1", "property": "electric field gradients and quadrupole couplings", "method": {"name": "r²SCAN+U (U = 1.7 eV on Mn)", "program": "dft", "known_error": "In our tests on 74 crystals, none a known magnet or with a U, 83 quadrupole couplings lay typically 10% from the measured ones, but small ones can be far off, and in four salts with nearly degenerate d orbitals Fe's Mössbauer splittings were mostly 1.6 to 3 times too large."}, "notes": ["The gradients are for atoms at rest. Vzz is the tensor's principal value of largest size. A coupling is the size of eQVzz/h, for the isotope's tabulated quadrupole moment Q (Stone, IAEA, INDC(NDS)-0833, 2021). A site's number counts its element's sites in the structure's order.", "We haven't compared a gradient at Ra1 and Ra2 with measurement, so the known error doesn't cover it.", "The gradients are those of the magnetic state, whose order, uneven filling of the orbitals or slight distortion can give a site a gradient or an asymmetry that the structure's symmetry forbids. Where it makes a site's atoms differ, the largest is given. An NQR line leaves out the hyperfine field of that order, which would split it.", "The values leave out spin–orbit coupling.", "The remaining notes are on the crystal's structure and ground state.", "Nearly all the compounds of Ra from which the hull is built are copies of like elements' compounds, so a missing competing phase is likelier than usual.", "r²SCAN binds monovalent Cu in oxides too weakly against divalent Cu and the metal, by about 0.1 eV for each Cu atom in our test against measurement. So it makes Cu₂O unstable against CuO and Cu, though the real one is stable.", "r²SCAN+U can choose the wrong magnetic order, or give one to a crystal that really has none."], "caution": "Some of these results are doubtful; see the notes after them.", "values": {"sites": {"Ra1": {"Vzz_1e21_V_per_m2": -15.6, "asymmetry": 0.74}, "Ra2": {"Vzz_1e21_V_per_m2": -18.9, "asymmetry": 0.61}, "Cu": {"Vzz_1e21_V_per_m2": -17.5, "asymmetry": 0.07, "Vzz_axis": "along b", "isotope": "63Cu", "quadrupole_coupling_size_MHz": 93.0, "highest_NQR_line_MHz": 46.6}, "Mn": {"Vzz_1e21_V_per_m2": 7.47, "asymmetry": 0.2, "isotope": "55Mn", "quadrupole_coupling_size_MHz": 59.6, "highest_NQR_line_MHz": 17.7}, "P1": {"Vzz_1e21_V_per_m2": 5.29, "asymmetry": 0.93}, "P2": {"Vzz_1e21_V_per_m2": 5.47, "asymmetry": 0.39}, "P3": {"Vzz_1e21_V_per_m2": 5.28, "asymmetry": 0.3}, "P4": {"Vzz_1e21_V_per_m2": 6.16, "asymmetry": 0.52}, "O1": {"Vzz_1e21_V_per_m2": 8.26, "asymmetry": 0.38, "isotope": "17O", "quadrupole_coupling_size_MHz": 5.11, "highest_NQR_line_MHz": 1.49}, "O2": {"Vzz_1e21_V_per_m2": 8.15, "asymmetry": 0.33, "isotope": "17O", "quadrupole_coupling_size_MHz": 5.05, "highest_NQR_line_MHz": 1.48}, "O3": {"Vzz_1e21_V_per_m2": 9.33, "asymmetry": 0.55, "isotope": "17O", "quadrupole_coupling_size_MHz": 5.78, "highest_NQR_line_MHz": 1.65}, "O4": {"Vzz_1e21_V_per_m2": 8.49, "asymmetry": 0.78, "isotope": "17O", "quadrupole_coupling_size_MHz": 5.26, "highest_NQR_line_MHz": 1.44}, "O5": {"Vzz_1e21_V_per_m2": 7.83, "asymmetry": 0.25, "isotope": "17O", "quadrupole_coupling_size_MHz": 4.85, "highest_NQR_line_MHz": 1.44}, "O6": {"Vzz_1e21_V_per_m2": 12.1, "asymmetry": 0.67, "isotope": "17O", "quadrupole_coupling_size_MHz": 7.52, "highest_NQR_line_MHz": 2.1}, "O7": {"Vzz_1e21_V_per_m2": 7.81, "asymmetry": 0.18, "isotope": "17O", "quadrupole_coupling_size_MHz": 4.83, "highest_NQR_line_MHz": 1.44}, "O8": {"Vzz_1e21_V_per_m2": 8.68, "asymmetry": 0.37, "isotope": "17O", "quadrupole_coupling_size_MHz": 5.37, "highest_NQR_line_MHz": 1.57}, "O9": {"Vzz_1e21_V_per_m2": 8.16, "asymmetry": 0.3, "isotope": "17O", "quadrupole_coupling_size_MHz": 5.05, "highest_NQR_line_MHz": 1.49}, "O10": {"Vzz_1e21_V_per_m2": 9.4, "asymmetry": 0.51, "isotope": "17O", "quadrupole_coupling_size_MHz": 5.82, "highest_NQR_line_MHz": 1.67}, "O11": {"Vzz_1e21_V_per_m2": 9.83, "asymmetry": 0.47, "isotope": "17O", "quadrupole_coupling_size_MHz": 6.09, "highest_NQR_line_MHz": 1.75}, "O12": {"Vzz_1e21_V_per_m2": 7.91, "asymmetry": 0.09, "isotope": "17O", "quadrupole_coupling_size_MHz": 4.9, "highest_NQR_line_MHz": 1.47}, "O13": {"Vzz_1e21_V_per_m2": 12.6, "asymmetry": 0.54, "isotope": "17O", "quadrupole_coupling_size_MHz": 7.81, "highest_NQR_line_MHz": 2.23}, "O14": {"Vzz_1e21_V_per_m2": 8.0, "asymmetry": 0.24, "isotope": "17O", "quadrupole_coupling_size_MHz": 4.95, "highest_NQR_line_MHz": 1.47}}}, "structure": {"cell": {"a": 5.337, "b": 7.516, "c": 7.76, "alpha": 102.7, "beta": 91.12, "gamma": 94.13}, "sites": [["Ra", "1a", 0, 0, 0], ["Ra", "1a", 0.4154, 0.5495, 0.8603], ["Cu", "1a", 0.0161, 0.1329, 0.5315], ["Mn", "1a", 0.4061, 0.3887, 0.3356], ["P", "1a", 0.501, 0.9674, 0.3366], ["P", "1a", 0.5081, 0.039, 0.7072], ["P", "1a", 0.9167, 0.5088, 0.1485], ["P", "1a", 0.9279, 0.5864, 0.5315], ["O", "1a", 0.1127, 0.437, 0.5243], ["O", "1a", 0.1402, 0.3897, 0.1302], ["O", "1a", 0.2822, 0.1573, 0.7174], ["O", "1a", 0.2987, 0.1098, 0.3508], ["O", "1a", 0.4448, 0.8104, 0.184], ["O", "1a", 0.4825, 0.8971, 0.5177], ["O", "1a", 0.5006, 0.931, 0.8492], ["O", "1a", 0.6585, 0.5069, 0.5394], ["O", "1a", 0.6691, 0.3917, 0.1372], ["O", "1a", 0.7588, 0.154, 0.7127], ["O", "1a", 0.7643, 0.0653, 0.3389], ["O", "1a", 0.9242, 0.6275, 0.0144], ["O", "1a", 0.9464, 0.6449, 0.3416], ["O", "1a", 1.0002, 0.7537, 0.6722]], "relaxed_in": "r²SCAN+U (U = 1.7 eV on Mn)", "starting_structure": "a guess, made by putting other elements into another crystal's structure, with its cell estimated from like compounds, by learned potentials and a fit to DFT's volumes"}, "ground_state": {"method": "r²SCAN+U", "program": "dft", "energy_above_hull_meV_per_atom": 5, "magnetic_order": "antiferromagnetic"}, "notes_on_the_results": {"notes": ["By Löwdin's projections, Cu's d orbitals hold 9.25 electrons, and dxy + dx²−y² − (dxz + dyz)/2 − dz² is −0.67, with z along the axis of Vzz. These counts move charge from anions to cations, so they compare only between sites with like neighbours, and to about 0.03 electron. A positive imbalance makes Vzz more positive, but uneven p orbitals, which aren't counted, often outweigh it.", "Where the asymmetry is near 1, Vzz's sign and axis say little.", "The remaining notes are on the crystal's structure and ground state.", "The crystal has moments on Cu, which has no U, and in our tests on such compounds the gap in r²SCAN+U was typically a third of HSE06's."]}, "run_times": {"this_property": ["r²SCAN+U single point with electric field gradients (44 atoms, 72 k-points, spin-polarised): 3.7 min on 16 vCPUs (Intel Xeon).", "r²SCAN+U single point (44 atoms, 72 k-points, spin-polarised): 5.9 min on 16 vCPUs (Intel Xeon).", "Together these used 2.6 vCPU-hours."]}}